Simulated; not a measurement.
{"material": "amorphous Al₈₀La₁₅Ca₅ oxide", "family": "silicate glasses and oxynitrides", "design": {"base": "Al", "second": "La", "second_percent": 15, "third": "Ca", "third_percent": 5, "fourth": null, "fourth_percent": 0, "nitrogen": 0}, "nominal_atomic_percent": {"Al": 32.32, "Ca": 2.02, "La": 6.06, "O": 59.6}, "method": "One cell of this glass, which learned potentials quenched from the melt and DFT then relaxed. One cell's values scatter about the glass's. Springs kept the hot anions from pairing. So fast a quench leaves more disorder than a real glass has, and the composition may really crystallise or unmix. VASP then calculated the cells in r²SCAN+rVV10 at one k-point, without spin. A cell counts as relaxed if no force is over 0.15 eV/Å. A learned potential proposes how the ions follow a strain or a field, and directions in which it slides are pinned. That can leave one cell's modulus a fifth too high. The moduli are Voigt's averages, an upper bound. Neighbours are counted within 1.32 times the cation's usual distance to its three nearest anions, and their means are over the cations. The mean bond length averages each kind of bond's median. The formation energy is from the elements' crystals and molecules, whose runs had their own cutoff and k-meshes, with no correction. The electrons' responses are plain r²SCAN's. The spectrum is of independent electrons on a finer mesh, with the empty bands raised by HSE06's shift. Tauc's line is fitted where α is 30,000 to 200,000 per cm, and no gap is given where it ends well below the cells' lowest transitions. The index is at 633 nm, from ε∞ in a finite field, with that spectrum's dispersion.", "check_against_measurements": {"summary": "Against measurements on dense films and bulk glasses of oxides and oxynitrides, this method's mean error, and its root-mean-square error in a change, were: density 1% low and 5% (45 cases); Young's modulus 18% low and 21% (29 cases); index 1% high and 3% (34 cases); dielectric constant κ 3% low and 37% (76 cases); Tauc gap 13% low and 23% (31 cases, and 1 with no value). Over amorphous materials of all sorts, they were 1% high and 2% for 50 bond lengths, and 1% high and 13% for 53 coordination numbers. No formation energy or thermal conductivity was compared.", "properties": {"density": {"bar": "met", "least_change_taken_as_resolved": "12%"}, "Young's modulus": {"bar": "missed, with an error in a change of 21% (23% among films), against a bar of 11% and 64% for predicting no change", "least_change_taken_as_resolved": "26%"}, "refractive index": {"bar": "missed, with an error in a change of 4.1% among films, against a bar of 3.5% and 19% for predicting no change", "least_change_taken_as_resolved": "7%"}, "dielectric constant κ": {"bar": "missed, with an error in a change of 37% (45% among films), against a bar of 15% and 90% for predicting no change", "least_change_taken_as_resolved": "45%"}, "Tauc gap": {"bar": "missed, with an error in a change of 23%, against a bar of 9% and 39% for predicting no change", "least_change_taken_as_resolved": "26%"}, "mean bond length": {"bar": "missed, with an error in a change of 2.7% among films, against a bar of 2% and 22% for predicting no change", "least_change_taken_as_resolved": "4%"}, "mean coordination number": {"bar": "missed, with an error in a change of 13% (15% among films), against a bar of 10% and 69% for predicting no change", "least_change_taken_as_resolved": "17%"}}}, "atoms_in_the_cell": {"Al": 32, "Ca": 2, "La": 6, "O": 59}, "density_g_per_cm3": 3.663, "youngs_modulus_gpa": 102.672, "mean_coordination": 4.775, "mean_bond_length_angstrom": 1.976, "formation_energy_ev_per_atom": -3.32, "static_dielectric_constant": 11.711, "refractive_index": 1.728, "tauc_gap_ev": 6.107, "bulk_modulus_gpa": 81.822, "shear_modulus_gpa": 39.769, "electronic_dielectric_constant": 2.937, "hse06_gap_between_levels_at_gamma_ev": 5.44, "failures": [], "structure_from_the_learned_potential": {"cubic_cell_side_angstrom": 10.715, "positions_angstrom": {"Al": [[7.574, 0.382, 3.91], [0.187, 7.122, 2.077], [2.371, 0.001, 4.893], [1.162, 4.279, 8.739], [7.675, 7.894, 10.516], [6.794, 1.196, 7.109], [6.66, 8.276, 2.923], [3.685, 5.184, 0.006], [8.946, 9.786, 6.43], [9.306, 0.642, 8.971], [6.025, 3.753, 7.506], [3.658, 5.043, 5.788], [9.31, 3.619, 9.652], [6.012, 1.813, 1.719], [1.593, 1.459, 7.92], [10.411, 8.953, 10.706], [1.814, 2.475, 10.522], [1.121, 3.018, 5.583], [3.783, 7.566, 6.821], [1.619, 6.993, 9.98], [8.893, 3.892, 6.401], [5.39, 10.043, 5.404], [1.309, 9.36, 7.019], [6.667, 4.926, 0.23], [7.878, 10.299, 0.784], [5.049, 5.735, 2.766], [3.121, 0.632, 1.843], [6.598, 9.12, 8.044], [5.518, 6.239, 8.737], [9.159, 6.532, 4.438], [1.406, 7.424, 4.861], [6.747, 2.004, 10.002]], "Ca": [[6.418, 6.625, 5.742], [3.143, 8.258, 1.875]], "La": [[10.686, 0.581, 2.942], [1.497, 4.389, 2.553], [3.653, 9.883, 9.227], [4.884, 2.492, 4.542], [9.531, 6.793, 7.754], [8.485, 3.936, 2.59]], "O": [[5.108, 7.483, 2.65], [6.555, 0.812, 5.404], [5.634, 10.448, 7.384], [6.538, 5.241, 1.984], [8.209, 0.229, 7.626], [10.686, 1.066, 8.145], [6.325, 9.796, 3.754], [0.954, 6.004, 8.656], [10.167, 3.39, 5.341], [10.427, 2.937, 2.42], [9.451, 10.448, 10.507], [9.034, 10.533, 4.846], [7.403, 2.933, 6.605], [7.497, 8.644, 1.385], [6.711, 6.558, 10.147], [4.416, 1.699, 2.314], [4.047, 0.386, 5.015], [4.869, 8.389, 5.694], [6.928, 2.094, 3.202], [2.701, 6.597, 5.656], [3.725, 5.041, 1.771], [8.443, 4.531, 0.125], [6.507, 0.67, 0.437], [7.776, 8.437, 6.87], [4.926, 5.173, 4.44], [6.344, 3.109, 0.569], [9.566, 4.316, 8.031], [2.488, 1.334, 9.413], [1.565, 9.144, 5.265], [2.253, 0.139, 7.007], [1.908, 1.873, 1.41], [1.326, 1.435, 4.835], [0.277, 3.223, 9.952], [7.183, 9.357, 9.676], [4.33, 5.947, 7.289], [2.293, 10.391, 3.068], [9.88, 5.922, 2.924], [7.719, 7.387, 3.986], [2.504, 4.066, 10.05], [5.98, 2.191, 8.471], [8.428, 5.399, 5.578], [1.565, 3.177, 7.354], [10.536, 8.786, 1.739], [3.649, 10.13, 0.722], [5.257, 7.979, 8.318], [1.585, 7.06, 3.172], [6.757, 5.331, 7.769], [10.331, 9.123, 7.311], [0.929, 6.25, 0.758], [4.579, 3.57, 6.531], [2.409, 4.004, 4.824], [2.533, 8.356, 7.761], [10.487, 7.091, 5.424], [5.149, 4.816, 9.837], [9.353, 7.693, 10.028], [1.27, 8.731, 10.022], [3.34, 6.865, 10.336], [8.451, 2.07, 9.612], [8.445, 0.303, 2.301]]}}, "structure_relaxed_by_dft": {"cubic_cell_side_angstrom": 10.725, "positions_angstrom": {"Al": [[7.583, 0.387, 3.921], [0.183, 7.136, 2.079], [2.373, 10.723, 4.91], [1.163, 4.281, 8.739], [7.673, 7.903, 10.528], [6.814, 1.198, 7.117], [6.663, 8.287, 2.929], [3.684, 5.188, 0.004], [8.96, 9.793, 6.442], [9.32, 0.64, 8.985], [6.033, 3.757, 7.508], [3.662, 5.049, 5.791], [9.321, 3.619, 9.653], [6.017, 1.824, 1.727], [1.619, 1.453, 7.923], [10.418, 8.966, 10.708], [1.817, 2.469, 10.522], [1.117, 3.024, 5.584], [3.795, 7.575, 6.839], [1.623, 7.003, 9.984], [8.892, 3.893, 6.397], [5.402, 10.051, 5.407], [1.31, 9.37, 7.027], [6.671, 4.935, 0.226], [7.881, 10.31, 0.79], [5.052, 5.746, 2.77], [3.122, 0.636, 1.851], [6.597, 9.124, 8.052], [5.519, 6.241, 8.745], [9.159, 6.539, 4.444], [1.408, 7.426, 4.87], [6.755, 2.007, 10.014]], "Ca": [[6.422, 6.626, 5.748], [3.143, 8.268, 1.889]], "La": [[10.699, 0.586, 2.946], [1.496, 4.409, 2.553], [3.658, 9.871, 9.256], [4.892, 2.48, 4.562], [9.537, 6.792, 7.766], [8.487, 3.947, 2.576]], "O": [[5.108, 7.495, 2.66], [6.565, 0.811, 5.411], [5.65, 10.46, 7.391], [6.539, 5.26, 1.979], [8.235, 0.238, 7.632], [0.013, 1.024, 8.202], [6.336, 9.809, 3.759], [0.955, 6.008, 8.664], [10.175, 3.4, 5.349], [10.437, 2.945, 2.44], [9.448, 10.456, 10.521], [9.042, 10.554, 4.861], [7.405, 2.934, 6.599], [7.496, 8.653, 1.389], [6.714, 6.567, 10.149], [4.415, 1.713, 2.317], [4.055, 0.372, 5.005], [4.88, 8.399, 5.708], [6.932, 2.104, 3.214], [2.708, 6.607, 5.67], [3.726, 5.056, 1.773], [8.444, 4.537, 0.103], [6.515, 0.677, 0.446], [7.782, 8.448, 6.881], [4.932, 5.178, 4.441], [6.357, 3.117, 0.576], [9.574, 4.311, 8.027], [2.522, 1.338, 9.414], [1.561, 9.147, 5.269], [2.257, 0.142, 6.985], [1.899, 1.856, 1.399], [1.337, 1.444, 4.838], [0.279, 3.225, 9.953], [7.18, 9.366, 9.685], [4.338, 5.949, 7.297], [2.288, 10.406, 3.075], [9.876, 5.941, 2.923], [7.715, 7.393, 3.996], [2.501, 4.071, 10.061], [6.001, 2.196, 8.476], [8.419, 5.394, 5.566], [1.561, 3.17, 7.358], [10.55, 8.802, 1.733], [3.658, 10.135, 0.737], [5.256, 7.981, 8.321], [1.579, 7.062, 3.178], [6.765, 5.335, 7.777], [10.343, 9.117, 7.318], [0.936, 6.27, 0.759], [4.581, 3.576, 6.533], [2.4, 4.022, 4.822], [2.538, 8.367, 7.769], [10.498, 7.075, 5.433], [5.151, 4.819, 9.854], [9.354, 7.706, 10.034], [1.27, 8.742, 10.029], [3.344, 6.87, 10.334], [8.462, 2.069, 9.618], [8.45, 0.308, 2.309]]}}, "run_times": ["melt and quench on the learned potential PET-MAD-S 1.6 (with VASP's single points, to correct its pressure), 6 runs (99 atoms): 4,922 to 5,041 s each on 4 vCPUs (AMD EPYC).", "r²SCAN+rVV10 relaxation in VASP, 6 runs (99 atoms): 237 to 470 s each on 16 vCPUs (AMD EPYC, Intel Xeon).", "r²SCAN response to a field in VASP, 4 runs (99 atoms): 970 to 1,777 s each on 16 vCPUs (AMD EPYC, Intel Xeon).", "r²SCAN+rVV10 force constants in VASP, 4 runs (99 atoms): 566 to 675 s each on 16 vCPUs (AMD EPYC, Intel Xeon).", "r²SCAN+rVV10 elastic constants in VASP, 6 runs (99 atoms): 755 to 1,412 s each on 16 vCPUs (AMD EPYC, Intel Xeon).", "HSE06 levels in VASP, 4 runs (99 atoms): 205 to 262 s each on 16 vCPUs (AMD EPYC).", "r²SCAN optical spectrum in VASP, 4 runs (99 atoms): 536 to 860 s each on 16 vCPUs (AMD EPYC, Intel Xeon)."]}